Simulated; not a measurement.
{"formula": "Mg2C3", "space_group": "Pnnm", "property": "point defect", "of": {"defect": "Mg vacancy"}, "method": {"name": "r²SCAN supercell at one k-point, searched from several starting structures in PBEsol, corrected for its size, and set against HSE06's band edges", "program": "VASP 6.6.1, with our DFT code for the band edges and the permittivity, and pydefect 0.10.1 for the correction", "known_error": "This sort of defect wasn't checked systematically, but donors' levels deeper than 0.1 eV were 0.4 eV from measured ones on average, and anion vacancies' 0.6 eV; formation energies were 0.5 eV off for Schottky and Frenkel pairs, nearly all in halides, and a like calculation of neutral oxygen vacancies was 0.8 eV off."}, "notes": ["Charges from +2 to −2 were calculated, in a supercell of 80 atoms whose images lie 10.5 Å apart. There, at one mean-value k-point, away from Γ, VASP relaxed twelve defect structures with PBEsol, and then, with r²SCAN, the best at each charge that the defect held. A relaxation stops, often at its first step in the second functional, once it is predicted to gain under 4 meV more in the first or 8 meV in the second, and that gain is counted. One that runs out of steps may have up to 50 meV left. The size correction (after Kumagai and Oba) uses a static permittivity of 6.7 to 14.2 by axis.", "The remaining notes are on the crystal's structure and ground state.", "The gap in r²SCAN is typically 20 to 30% too narrow, by our tests."], "caution": "Some of these results are doubtful; see the notes after them.", "structure": {"cell": {"a": 5.264, "b": 6.401, "c": 3.718}, "sites": [["Mg", "4g", 0.3917, 0.2089, 0], ["C", "2a", 0, 0, 0], ["C", "4g", 0.207, 0.8827, 0]], "relaxed_in": "r²SCAN", "starting_structure": "a calculated one from the Materials Project"}, "values": {"host_band_gap_eV": 2.42, "stable_charges": null, "transition_levels": [{"charges": "-1/-2", "above_valence_band_eV": null, "below_conduction_band_eV": null}], "formation_energy_with_fermi_level_at_valence_band_top_eV": {"-1": null, "-2": 5.53}, "formation_energy_with_fermi_level_in_mid_gap_eV": 3.1, "growth_for_these_energies": {"favours_the_defect": "most", "chemical_potentials_from_elements_at_0_K_eV": {"Mg": 0.0}, "in_equilibrium_with": ["the phases into which the crystal would decompose, in its place", "elemental Mg"]}}, "ground_state": {"method": "r²SCAN", "program": "our DFT code", "energy_above_hull_meV_per_atom": 59, "magnetic_order": "none"}, "notes_on_the_results": {"notes": ["Aligned by the mean electrostatic potential, HSE06's valence-band top lies 0.37 eV below r²SCAN's, and its conduction-band bottom 0.07 eV above r²SCAN's, whose gap is 1.98 eV with the supercell's settings. Unless it is said below, a deep level stays put while those edges move, so its depth changes by that edge's shift.", "The level (−1/−2) isn't settled: at a charge of −1, its hole might trap itself in so polar a crystal, and no distortion that would trap it was calculated. At a charge of 0 the hole has a wide orbital made of the band's own states, so that hole's energy is counted from the valence-band top, and moves with it from r²SCAN to HSE06.", "At a charge of 0, with two unpaired electrons and 47% of the atoms' spin on eight C, its 5 nearest C (at first 2.19 to 2.46 Å away) move by up to 0.3 Å outwards. At a charge of −2, its 5 nearest C (at first 2.19 to 2.46 Å away) move by up to 0.3 Å outwards.", "These energies put the crystal 59 meV per atom above its competing phases of other formulas, so it is taken as level with them, which narrows the chemical potentials' range or fixes them.", "The spin isn't settled, since with no unpaired electrons the charge of 0 lies only about 0.04 eV higher than with two.", "These further numbers aren't settled. A state at a charge of −1 isn't counted, since a carrier might trap itself more deeply. If it is counted, then by r²SCAN's own states, at +2, 0, −1 and −2, (0/−1) lies 0.24 eV above the valence-band top, and (−1/−2) lies 0.76 eV above the valence-band top. A carrier in a wide orbital is counted from its band edge there, and moves with it from r²SCAN to HSE06. The energy of so spread a hole depends on the cell. At its one k-point, the perfect crystal's highest filled level lies 0.01 eV below the valence-band top.", "A separate search, for the crystal's doping limits, found this defect lower, with a formation energy at the valence-band top of 4.77 eV at a charge of −1. So which charges are stable isn't settled, nor is any level or energy that this undercuts. Whether a charge more positive than −1 is stable isn't known, since that turns on an energy that this method can't give.", "These numbers aren't settled, and are only for information. The charges that came out stable are 0 and −2. With the Fermi level at the valence-band top, the formation energy came out at 5.08 eV at a charge of +2, 4.52 eV at 0 and 5.28 eV or less at −1. A bound isn't a run's energy, but that of the next charge with a weakly bound carrier added. Counted from the valence-band top, the runs put the level (0/−2) at 0.50 eV.", "No growth is in equilibrium with so unstable a crystal. Its own atoms' chemical potentials are on average 0.06 eV higher than those that are used, and one element's may be many times that, which would shift the formation energies, but not the levels.", "Each charge's spin was chosen at a k-point that splits degenerate levels, and in PBEsol unless another came close there, so a higher one may be the true one. HSE06 often makes so wide a gap too narrow, by a few tenths of an eV or, in the widest, by over 2 eV, so levels may lie further from one edge or both than is given, and one just inside the true gap may be missed. The edges' error also passes into the formation energies of charged states, and of those with a shallow or localised carrier."]}, "run_times": {"this_property": ["Our DFT code, r²SCAN single point (10 atoms, 72 k-points): 3 s on 4 vCPUs (AMD EPYC 9R45).", "Our DFT code, HSE06 single point with band energies (10 atoms, 90 k-points, bands at 3 k-points): 19 s on 16 vCPUs (AMD EPYC).", "Our DFT code, r²SCAN single point with band energies (10 atoms, 192 k-points, bands at 4 k-points): 8 s on 4 vCPUs (Intel Xeon Platinum 8259CL).", "Our DFT code, r²SCAN DFPT Γ-point phonons, permittivity and Born charges with their ground state (10 atoms, 120 k-points, further k-points of its own for the field's response): 36 s on 4 vCPUs (AMD EPYC).", "pydefect, finite-size charge corrections, 12 runs: 2 to 3 s each on 4 vCPUs, summing to 29 s.", "Its runs, timed or not, include those on the perfect crystal, and any on an element, but not those behind its hull of competing phases."]}}